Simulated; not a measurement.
{"formula": "Ca4ZrTa3N8", "space_group": "R-3m", "property": "Bader charges", "method": {"name": "r²SCAN, with Bader's analysis of the density", "program": "our DFT code", "known_error": "In our tests on over 100 crystals, our DFT code's and VASP's mean charges of an element differed by 0.01 e in the median, and by about 0.3 e at most, in perchlorates, where our DFT code's match a calculation with all the electrons."}, "notes": ["A Bader charge is not an oxidation state: in a salt it's usually smaller, and in an alloy it also counts how the atoms share the space.", "Our own script averages the atoms' charges, and gives any maximum of the density on a bond between two like atoms of a non-metal or metalloid to those atoms.", "Electrons between the atoms, as in an electride, count as an atom's unless the density has a maximum there.", "The values leave out spin–orbit coupling."], "structure": {"cell": {"a": 6.397, "c": 16.653}, "sites": [["Ca", "3a", 0, 0, 0], ["Ca", "9e", 0.5, 0, 0], ["Zr", "3b", 0, 0, 0.5], ["Ta", "9d", 0.5, 0, 0.5], ["N", "6c", 0, 0, 0.2374], ["N", "18h", 0.1621, 0.8379, 0.0958]], "relaxed_in": "r²SCAN", "starting_structure": "a calculated one from the Alexandria database"}, "values": {"mean_charges_e": {"Ca": 1.38, "Zr": 2.21, "Ta": 2.34, "N": -1.84}, "mean_basin_volumes_Å3": {"Ca": 11.3, "Zr": 10.8, "Ta": 10.9, "N": 13.5}}, "ground_state": {"method": "r²SCAN", "program": "our DFT code", "energy_above_hull_meV_per_atom": 13, "magnetic_order": "none"}, "run_times": {"this_property": ["Our DFT code, r²SCAN single point with Bader charges (16 atoms, 11×11×11 k-mesh): 29 s on 16 vCPUs (Intel Xeon)."]}}